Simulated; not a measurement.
{"material": "ScCu on 4H-SiC(0001)", "family": "contacts to silicon carbide", "design": {"semiconductor": "4H-SiC", "face": "(0001)", "contact": "ScCu"}, "name": "ScCu on 4H-SiC(0001)", "semiconductor": "4H-SiC", "semiconductor_face": "(0001)", "contact": "ScCu", "contact_structure": "relaxed from COD 1523972", "contact_space_group": "Pm-3m", "spin": "none, so any magnetic order is left out", "terminating_element": null, "segregated_element": null, "method": "Periodic cells of alternating semiconductor and contact, each with two interfaces and its own orientation of the contact, which takes the strain. The learned potential PET-MAD chose each cell's endings and arrangement. Our DFT code then relaxed all but the semiconductor's middle in r²SCAN (PAW, 480 eV). A barrier joins r²SCAN's Fermi level to the bulk's HSE06 band edges through the electrostatic potential in that middle, with spin–orbit coupling in the valence edge. It is the named face's, and the interface energy is the mean of that face's and the opposite one's. The interface energy is against the bulk semiconductor and the strained contact, whose strain energy is the learned potential's, at the chemical potentials given, which are in the middle of any range that is left free, and against the pure element for any added atoms. That with no reservoir has each cell at the potentials that favour it least, of those that the two crystals allow. A relaxation has settled once its forces are under 0.12 eV/Å and the next step promises under 0.03 eV, or once they are under 0.35 eV/Å and two steps have gained under 0.03 eV.", "check_against_measurements": {"summary": "This method failed its comparison with measurements on such contacts. Against 8 published barriers of cleanly laid or reacted contacts on bare 6H-SiC, it was 0.39 eV off (root mean square), and 0.18 eV too high on average. Seven more, on oxygen-covered 3C-SiC, were 0.71 eV too low. Over all 15, the difference between two contacts was 0.51 eV off, which is worse than the 0.41 eV of predicting none, and had the right sign in only 12 of 23 pairs that differ by 0.2 eV or more. Most compounds, and interface energies, are unchecked. The calculated gaps are 0.11 to 0.14 eV under the measured ones in Hara's thesis (Kyoto University). So these values are this method's, and aren't known to be a real contact's.", "properties": {}}, "notes": ["on this polar face the barrier is rough, as the potential's slope in the semiconductor's middle is followed in a straight line to the face", "every interface is clean and at 0 K; the search lets the outer 3 to 4 Å of each crystal mix, which for a reactive metal can take up most or all of the contact, as that may be only 11 Å thick", "the search is short and can miss the lowest arrangement, and the barriers have no image lowering or band bending", "the k-mesh is shifted to leave out the zone's centre, so states at a band's very edge aren't sampled; a negative barrier means that the Fermi level lies in the band, and its size is rough", "VASP supplied the band edges' small steps from the k-mesh to the true extrema, and the spin–orbit shift", "the search could add or remove outer atoms, so the element that meets the contact needn't be the one that usually ends this face"], "electron_barrier_eV": 1.24, "hole_barrier_eV": 1.89, "hse06_band_gap_eV": 3.14, "interface_energy_J_per_m2": 0.93, "interface_energy_with_no_reservoir_J_per_m2": 1.12, "values_are": "means over the cells", "cells_without_a_result": 0, "barrier_standard_error_eV": 0.19, "barrier_standard_error_is": "from the 0.27 eV by which such a contact's cells usually scatter", "chemical_potentials_against_the_elements_eV": {"Si": -0.36, "C": -0.36, "Sc": -0.29, "Cu": -0.29}, "cells": [{"contact_face": "(110)", "contact_strains_percent": [3.9, -6.9], "area_angstrom2": 57.4, "formula": "C64Cu20Sc25Si63", "electron_barrier_eV": 1.16, "hole_barrier_eV": 1.97, "interface_energy_J_per_m2": 0.75, "rough_electron_barrier_at_the_opposite_face_eV": 1.0, "k_mesh": [6, 4, 1], "largest_force_eV_per_angstrom": 0.066, "relaxation_settled": true, "thickest_mixed_layer_angstrom": 0.1, "contact_atoms": 45, "contact_atoms_over_3.6_angstrom_from_the_semiconductors": 31, "structure_from_the_learned_potential": {"lattice_angstrom": [[0.0, 5.327, 0.0], [-10.765, -2.664, 0.0], [-4.633, -2.721, 36.797]], "species": ["Cu", "Sc", "Cu", "Sc", "Cu", "Sc", "Cu", "Sc", "Cu", "Sc", "Sc", "Sc", "Sc", "Sc", "C", "C", "C", "C", "C", "C", "C", "Si", "Si", "Si", "Si", "Si", "Si", "Si", "C", "C", "C", "C", "C", "C", "C", "Si", "Si", "Si", "Si", "Si", "Si", "Si", "C", "C", "C", "C", "C", "C", "C", "Si", "Si", "Si", "Si", "Si", "Si", "Si", "C", "C", "C", "C", "C", "C", "C", "Si", "Si", "Si", "Si", "Si", "Si", "Si", "C", "C", "C", "C", "C", "C", "C", "Si", "Si", "Si", "Si", "Si", "Si", "Si", "C", "C", "C", "C", "C", "C", "C", "Si", "Si", "Si", "Si", "Si", "Si", "Si", "C", "C", "C", "C", "C", "C", "C", "Si", "Si", "Si", "Si", "Si", "Si", "Si", "C", "C", "C", "C", "C", "C", "C", "Si", "Si", "Si", "Si", "Si", "Si", "Si", "C", "C", "C", "C", "C", "C", "C", "Si", "Si", "Si", "Si", "Si", "Si", "Si", "Cu", "C", "Cu", "Cu", "Sc", "Sc", "Sc", "Sc", "Cu", "Sc", "Sc", "Sc", "Sc", "Cu", "Cu", "Cu", "Sc", "Sc", "Sc", "Sc", "Cu", "Cu", "Cu", "Cu", "Sc", "Sc", "Sc", "Sc", "Cu", "Cu", "Cu", "Cu"], "cartesian_positions_angstrom": [[-1.561, 0.196, -14.656], [-2.109, 2.891, -14.839], [-6.926, 1.744, -14.594], [-7.641, -1.015, -14.67], [-4.832, 3.518, -14.365], [-9.82, 1.778, -14.519], [-10.414, -0.792, -14.078], [-4.466, 0.779, -14.01], [-0.313, 3.528, -12.312], [-1.508, 0.903, -12.061], [-7.754, 0.837, -12.047], [-6.134, 3.534, -12.017], [-3.108, 3.576, -11.985], [-9.269, -1.755, -11.951], [-7.693, 2.63, -10.438], [-3.04, -0.011, -10.442], [-1.558, 2.661, -10.433], [-4.623, 2.704, -10.43], [-6.182, -0.021, -10.425], [-9.218, -0.022, -10.386], [-10.769, -2.635, -10.404], [-3.123, 1.752, -9.784], [-6.121, 1.744, -9.78], [-9.259, 1.746, -9.754], [-4.614, -0.833, -9.762], [-1.504, 4.432, -9.75], [-0.014, 1.82, -9.733], [-7.687, -0.913, -9.712], [-6.152, 1.771, -7.889], [-3.078, 1.775, -7.89], [-9.227, 1.775, -7.875], [-4.614, -0.88, -7.878], [-1.536, 4.434, -7.872], [-0.007, 1.78, -7.86], [-7.69, -0.903, -7.847], [-3.078, 3.55, -7.248], [-7.688, 0.885, -7.24], [-1.544, 0.884, -7.241], [-6.144, 3.544, -7.238], [-4.614, 0.89, -7.238], [-9.234, -1.781, -7.228], [-10.765, 0.89, -7.225], [-1.541, 0.888, -5.354], [-9.229, -1.778, -5.347], [-10.765, 0.888, -5.346], [-6.148, 3.549, -5.353], [-7.688, 0.888, -5.354], [-3.077, 3.55, -5.358], [-4.614, 0.889, -5.353], [-10.767, -0.89, -4.72], [-7.688, -0.889, -4.722], [-9.226, 1.774, -4.719], [-4.613, -0.888, -4.722], [-6.152, 1.775, -4.72], [-1.54, 4.439, -4.722], [-3.076, 1.776, -4.722], [-10.765, -0.888, -2.836], [-7.69, -0.888, -2.836], [-9.227, 1.776, -2.836], [-4.614, -0.888, -2.836], [-6.152, 1.776, -2.836], [-1.538, 4.44, -2.836], [-3.076, 1.776, -2.836], [-9.227, 0.0, -2.205], [-6.152, 0.0, -2.205], [-7.69, 2.664, -2.205], [-3.076, 0.0, -2.205], [-4.614, 2.664, -2.205], [0.0, 0.0, -2.205], [-1.538, 2.664, -2.205], [-9.227, 0.0, -0.312], [-6.152, 0.0, -0.312], [-7.69, 2.664, -0.312], [-3.076, 0.0, -0.312], [-4.614, 2.664, -0.312], [0.0, 0.0, -0.312], [-1.538, 2.664, -0.312], [-10.765, -0.888, 0.312], [-7.69, -0.888, 0.312], [-9.227, 1.776, 0.312], [-4.614, -0.888, 0.312], [-6.152, 1.776, 0.312], [-1.538, 4.44, 0.312], [-3.076, 1.776, 0.312], [-10.765, -0.888, 2.199], [-7.69, -0.888, 2.199], [-9.227, 1.776, 2.199], [-4.614, -0.888, 2.199], [-6.152, 1.776, 2.199], [-1.538, 4.44, 2.199], [-3.076, 1.776, 2.199], [-1.538, 0.888, 2.83], [-9.227, -1.776, 2.83], [-10.765, 0.888, 2.83], [-6.152, 3.552, 2.83], [-7.69, 0.888, 2.83], [-3.076, 3.552, 2.83], [-4.614, 0.888, 2.83], [-1.546, 0.889, 4.73], [-9.23, -1.767, 4.719], [-10.769, 0.889, 4.72], [-6.146, 3.546, 4.73], [-7.684, 0.894, 4.725], [-3.077, 3.552, 4.738], [-4.61, 0.88, 4.739], [-10.775, -0.887, 5.338], [-7.682, -0.885, 5.329], [-9.232, 1.784, 5.325], [-4.616, -0.897, 5.371], [-6.14, 1.769, 5.358], [-1.536, 4.442, 5.352], [-3.081, 1.78, 5.363], [-9.233, 1.789, 7.204], [-7.676, -0.886, 7.212], [-0.012, 1.783, 7.231], [-1.531, 4.452, 7.252], [-3.08, 1.79, 7.273], [-6.134, 1.76, 7.264], [-4.622, -0.9, 7.283], [-9.222, 0.006, 7.788], [-7.686, 2.662, 7.807], [-3.08, 0.004, 7.868], [-10.753, -2.649, 7.871], [-1.537, 2.684, 7.88], [-6.159, -0.014, 7.912], [-4.618, 2.658, 7.938], [-9.216, 0.003, 9.641], [-7.69, 2.652, 9.67], [-3.084, 0.009, 9.739], [-1.531, 2.715, 9.804], [-10.722, -2.634, 9.808], [-6.179, -0.037, 9.865], [-4.625, 2.66, 9.905], [-9.157, 1.724, 10.331], [-7.782, -0.954, 10.374], [-10.726, -0.807, 10.364], [-1.539, 4.523, 10.415], [-3.019, 1.748, 10.43], [-6.242, 1.769, 10.438], [-4.576, -0.847, 10.517], [-9.369, 0.033, 12.241], [-4.408, -0.719, 12.402], [-2.501, 0.29, 12.502], [-7.649, 2.26, 12.494], [-10.5, -2.544, 12.452], [-1.515, 2.868, 12.646], [-4.595, 2.325, 12.559], [-6.569, -0.232, 12.752], [-8.674, -1.539, 14.248], [-3.948, -0.553, 14.573], [-9.304, 1.061, 14.819], [-6.374, 2.495, 15.192], [-0.754, 1.118, 15.186], [-1.395, 3.812, 15.32], [-3.304, 2.039, 14.916], [-6.83, -0.165, 15.435], [-3.114, 3.007, 17.337], [-10.767, 1.822, 17.732], [-5.241, 0.513, 17.484], [-8.592, -1.223, 17.096], [-2.504, 0.291, 16.924], [-11.373, -0.786, 17.741], [-6.012, 3.184, 17.827], [-7.883, 1.395, 17.274], [-2.204, 0.854, 19.617], [-9.883, -0.23, 20.025], [-4.551, -1.407, 20.09], [-7.705, 2.409, 19.84], [-1.632, 3.478, 19.606], [-10.442, -2.862, 20.474], [-5.173, 1.321, 20.04], [-7.083, -0.259, 19.26]]}, "structure_relaxed_in_r2scan": {"lattice_angstrom": [[0.0, 5.327, 0.0], [-10.765, -2.664, 0.0], [-4.459, -2.578, 36.791]], "species": ["Cu", "Sc", "Cu", "Sc", "Cu", "Sc", "Cu", "Sc", "Cu", "Sc", "Sc", "Sc", "Sc", "Sc", "C", "C", "C", "C", "C", "C", "C", "Si", "Si", "Si", "Si", "Si", "Si", "Si", "C", "C", "C", "C", "C", "C", "C", "Si", "Si", "Si", "Si", "Si", "Si", "Si", "C", "C", "C", "C", "C", "C", "C", "Si", "Si", "Si", "Si", "Si", "Si", "Si", "C", "C", "C", "C", "C", "C", "C", "Si", "Si", "Si", "Si", "Si", "Si", "Si", "C", "C", "C", "C", "C", "C", "C", "Si", "Si", "Si", "Si", "Si", "Si", "Si", "C", "C", "C", "C", "C", "C", "C", "Si", "Si", "Si", "Si", "Si", "Si", "Si", "C", "C", "C", "C", "C", "C", "C", "Si", "Si", "Si", "Si", "Si", "Si", "Si", "C", "C", "C", "C", "C", "C", "C", "Si", "Si", "Si", "Si", "Si", "Si", "Si", "C", "C", "C", "C", "C", "C", "C", "Si", "Si", "Si", "Si", "Si", "Si", "Si", "Cu", "C", "Cu", "Cu", "Sc", "Sc", "Sc", "Sc", "Cu", "Sc", "Sc", "Sc", "Sc", "Cu", "Cu", "Cu", "Sc", "Sc", "Sc", "Sc", "Cu", "Cu", "Cu", "Cu", "Sc", "Sc", "Sc", "Sc", "Cu", "Cu", "Cu", "Cu"], "cartesian_positions_angstrom": [[-1.544, 0.048, -14.569], [-2.126, 2.769, -14.852], [-6.947, 1.714, -14.592], [-7.645, -1.051, -14.659], [-4.833, 3.502, -14.372], [-9.792, 1.734, -14.609], [-10.393, -0.854, -14.116], [-4.495, 0.779, -14.027], [-0.451, 3.514, -12.551], [-1.502, 0.92, -12.071], [-7.782, 0.826, -12.073], [-6.162, 3.555, -12.054], [-3.136, 3.601, -12.019], [-9.26, -1.726, -11.938], [-7.692, 2.635, -10.426], [-3.043, 0.001, -10.451], [-1.554, 2.672, -10.439], [-4.62, 2.708, -10.431], [-6.17, -0.01, -10.421], [-9.206, -0.014, -10.355], [-10.761, -2.62, -10.393], [-3.116, 1.768, -9.795], [-6.126, 1.753, -9.789], [-9.251, 1.755, -9.751], [-4.617, -0.833, -9.774], [-1.505, 4.44, -9.772], [-0.01, 1.829, -9.738], [-7.676, -0.898, -9.726], [-6.148, 1.778, -7.886], [-3.078, 1.778, -7.891], [-9.227, 1.782, -7.865], [-4.608, -0.876, -7.879], [-1.533, 4.442, -7.877], [-0.004, 1.789, -7.855], [-7.682, -0.898, -7.847], [-3.074, 3.555, -7.257], [-7.684, 0.891, -7.245], [-1.542, 0.892, -7.249], [-6.141, 3.549, -7.243], [-4.612, 0.894, -7.246], [-9.229, -1.773, -7.234], [-10.765, 0.897, -7.231], [-1.54, 0.89, -5.351], [-9.228, -1.774, -5.343], [-10.764, 0.892, -5.341], [-6.146, 3.551, -5.348], [-7.687, 0.891, -5.349], [-3.074, 3.552, -5.356], [-4.613, 0.89, -5.35], [-10.767, -0.886, -4.723], [-7.686, -0.887, -4.725], [-9.225, 1.778, -4.722], [-4.611, -0.887, -4.726], [-6.149, 1.777, -4.724], [-1.539, 4.442, -4.725], [-3.076, 1.778, -4.726], [-10.765, -0.888, -2.836], [-7.69, -0.888, -2.836], [-9.227, 1.776, -2.836], [-4.614, -0.888, -2.836], [-6.152, 1.776, -2.836], [-1.538, 4.44, -2.836], [-3.076, 1.776, -2.836], [-9.227, 0.0, -2.205], [-6.152, 0.0, -2.205], [-7.69, 2.664, -2.205], [-3.076, 0.0, -2.205], [-4.614, 2.664, -2.205], [0.0, 0.0, -2.205], [-1.538, 2.664, -2.205], [-9.227, 0.0, -0.312], [-6.152, 0.0, -0.312], [-7.69, 2.664, -0.312], [-3.076, 0.0, -0.312], [-4.614, 2.664, -0.312], [0.0, 0.0, -0.312], [-1.538, 2.664, -0.312], [-10.765, -0.888, 0.312], [-7.69, -0.888, 0.312], [-9.227, 1.776, 0.312], [-4.614, -0.888, 0.312], [-6.152, 1.776, 0.312], [-1.538, 4.44, 0.312], [-3.076, 1.776, 0.312], [-10.765, -0.888, 2.199], [-7.69, -0.888, 2.199], [-9.227, 1.776, 2.199], [-4.614, -0.888, 2.199], [-6.152, 1.776, 2.199], [-1.538, 4.44, 2.199], [-3.076, 1.776, 2.199], [-1.538, 0.888, 2.83], [-9.227, -1.776, 2.83], [-10.765, 0.888, 2.83], [-6.152, 3.552, 2.83], [-7.69, 0.888, 2.83], [-3.076, 3.552, 2.83], [-4.614, 0.888, 2.83], [-1.549, 0.888, 4.724], [-9.23, -1.77, 4.714], [-10.772, 0.888, 4.716], [-6.148, 3.542, 4.724], [-7.688, 0.891, 4.72], [-3.079, 3.55, 4.733], [-4.613, 0.879, 4.733], [-10.777, -0.89, 5.338], [-7.683, -0.888, 5.333], [-9.236, 1.781, 5.327], [-4.619, -0.899, 5.369], [-6.145, 1.766, 5.36], [-1.539, 4.442, 5.354], [-3.084, 1.778, 5.366], [-9.241, 1.782, 7.199], [-7.684, -0.893, 7.206], [-0.018, 1.775, 7.221], [-1.537, 4.448, 7.246], [-3.089, 1.78, 7.266], [-6.146, 1.756, 7.258], [-4.624, -0.907, 7.273], [-9.231, -0.003, 7.789], [-7.697, 2.655, 7.818], [-3.084, -0.004, 7.877], [-10.76, -2.655, 7.879], [-1.546, 2.677, 7.878], [-6.163, -0.022, 7.909], [-4.627, 2.65, 7.944], [-9.232, -0.011, 9.631], [-7.716, 2.645, 9.676], [-3.088, -0.001, 9.744], [-1.544, 2.706, 9.781], [-10.74, -2.637, 9.804], [-6.18, -0.042, 9.835], [-4.637, 2.647, 9.904], [-9.181, 1.704, 10.339], [-7.787, -0.948, 10.396], [-10.75, -0.809, 10.38], [-1.539, 4.506, 10.438], [-3.026, 1.747, 10.444], [-6.265, 1.75, 10.442], [-4.589, -0.853, 10.527], [-9.401, 0.088, 12.297], [-4.426, -0.734, 12.408], [-2.518, 0.339, 12.558], [-7.656, 2.17, 12.547], [-10.47, -2.544, 12.452], [-1.53, 2.89, 12.714], [-4.632, 2.292, 12.592], [-6.617, -0.313, 12.827], [-8.717, -1.585, 14.296], [-3.996, -0.591, 14.602], [-9.333, 1.016, 14.879], [-6.425, 2.5, 15.242], [-0.787, 1.1, 15.178], [-1.399, 3.783, 15.354], [-3.338, 2.006, 14.929], [-6.824, -0.168, 15.463], [-3.074, 3.004, 17.358], [-10.736, 1.864, 17.736], [-5.228, 0.575, 17.472], [-8.552, -1.189, 17.151], [-2.493, 0.286, 16.929], [-11.313, -0.738, 17.694], [-5.965, 3.254, 17.799], [-7.884, 1.43, 17.31], [-2.1, 0.858, 19.576], [-9.791, -0.147, 19.998], [-4.468, -1.365, 20.046], [-7.576, 2.456, 19.86], [-1.568, 3.489, 19.626], [-10.318, -2.779, 20.437], [-5.047, 1.357, 20.042], [-7.026, -0.22, 19.284]]}}, {"contact_face": "(111)", "contact_strains_percent": [2.6, 2.6], "area_angstrom2": 57.4, "formula": "C63Cu16Sc19Si63", "electron_barrier_eV": 1.32, "hole_barrier_eV": 1.81, "interface_energy_J_per_m2": 1.11, "rough_electron_barrier_at_the_opposite_face_eV": 1.18, "k_mesh": [4, 4, 1], "largest_force_eV_per_angstrom": 0.059, "relaxation_settled": true, "thickest_mixed_layer_angstrom": 0.0, "contact_atoms": 35, "contact_atoms_over_3.6_angstrom_from_the_semiconductors": 21, "structure_from_the_learned_potential": {"lattice_angstrom": [[-1.538, 7.991, 0.0], [-6.152, -5.327, 0.0], [-2.172, -2.229, 33.854]], "species": ["Cu", "Cu", "Cu", "Sc", "Sc", "Cu", "Sc", "Sc", "Sc", "C", "C", "C", "C", "C", "C", "C", "Si", "Si", "Si", "Si", "Si", "Si", "Si", "C", "C", "C", "C", "C", "C", "C", "Si", "Si", "Si", "Si", "Si", "Si", "Si", "C", "C", "C", "C", "C", "C", "C", "Si", "Si", "Si", "Si", "Si", "Si", "Si", "C", "C", "C", "C", "C", "C", "C", "Si", "Si", "Si", "Si", "Si", "Si", "Si", "C", "C", "C", "C", "C", "C", "C", "Si", "Si", "Si", "Si", "Si", "Si", "Si", "C", "C", "C", "C", "C", "C", "C", "Si", "Si", "Si", "Si", "Si", "Si", "Si", "C", "C", "C", "C", "C", "C", "C", "Si", "Si", "Si", "Si", "Si", "Si", "Si", "C", "C", "C", "C", "C", "C", "C", "Si", "Si", "Si", "Si", "Si", "Si", "Si", "C", "C", "C", "C", "C", "C", "C", "Si", "Si", "Si", "Si", "Si", "Si", "Si", "Cu", "Cu", "Cu", "Sc", "Sc", "Sc", "Sc", "Sc", "Cu", "Cu", "Cu", "Sc", "Sc", "Sc", "Cu", "Cu", "Cu", "Sc", "Sc", "Sc", "Cu", "Cu", "Cu", "Sc", "Sc", "Sc"], "cartesian_positions_angstrom": [[-6.12, -4.085, -14.035], [-1.876, 4.913, -14.077], [-3.885, -0.605, -13.985], [-2.756, 7.123, -12.551], [-6.211, -1.716, -12.309], [-3.505, -2.044, -12.002], [-3.091, 3.717, -12.016], [-4.478, 0.79, -11.88], [-6.232, 3.491, -11.913], [-1.558, 2.748, -10.457], [-1.565, 7.964, -10.437], [-4.612, 2.661, -10.441], [-3.104, 5.362, -10.434], [-6.084, -0.04, -10.42], [-3.057, -0.026, -10.389], [-4.674, -2.707, -10.385], [-1.512, 4.502, -9.779], [-6.25, -3.556, -9.786], [-3.026, 1.785, -9.768], [-6.188, 1.725, -9.764], [-1.541, -0.889, -9.733], [-4.627, 4.458, -9.733], [-4.598, -0.947, -9.708], [-6.165, -3.553, -7.891], [-3.073, 1.782, -7.881], [-1.538, 4.454, -7.883], [-6.148, 1.767, -7.882], [-1.532, -0.891, -7.852], [-4.619, 4.433, -7.866], [-4.61, -0.903, -7.844], [-6.163, 3.546, -7.25], [-3.069, 3.556, -7.242], [-4.607, 0.883, -7.243], [-6.162, -1.781, -7.236], [-1.54, 0.887, -7.233], [-1.535, 6.214, -7.223], [-3.069, -1.779, -7.219], [-1.54, 0.888, -5.349], [-3.076, 3.552, -5.355], [-6.156, -1.781, -5.35], [-1.534, 6.215, -5.34], [-3.073, -1.777, -5.341], [-4.612, 0.889, -5.357], [-6.153, 3.552, -5.36], [-6.152, -3.555, -4.72], [-1.538, 4.437, -4.719], [-4.617, -0.89, -4.72], [-6.149, 1.778, -4.72], [-1.536, -0.888, -4.715], [-3.076, 1.776, -4.72], [-4.615, 4.439, -4.72], [-6.152, -3.552, -2.836], [-1.538, 4.44, -2.836], [-4.614, -0.888, -2.836], [-6.152, 1.776, -2.836], [-1.538, -0.888, -2.836], [-3.076, 1.776, -2.836], [-4.614, 4.44, -2.836], [-4.614, -2.664, -2.205], [-6.152, 0.0, -2.205], [-3.076, 0.0, -2.205], [-4.614, 2.664, -2.205], [0.0, 0.0, -2.205], [-1.538, 2.664, -2.205], [-3.076, 5.327, -2.205], [-4.614, -2.664, -0.312], [-6.152, 0.0, -0.312], [-3.076, 0.0, -0.312], [-4.614, 2.664, -0.312], [0.0, 0.0, -0.312], [-1.538, 2.664, -0.312], [-3.076, 5.327, -0.312], [-6.152, -3.552, 0.312], [-1.538, 4.44, 0.312], [-4.614, -0.888, 0.312], [-6.152, 1.776, 0.312], [-1.538, -0.888, 0.312], [-3.076, 1.776, 0.312], [-4.614, 4.44, 0.312], [-6.152, -3.552, 2.199], [-1.538, 4.44, 2.199], [-4.614, -0.888, 2.199], [-6.152, 1.776, 2.199], [-1.538, -0.888, 2.199], [-3.076, 1.776, 2.199], [-4.614, 4.44, 2.199], [-1.538, 0.888, 2.83], [-3.076, 3.552, 2.83], [-6.152, -1.776, 2.83], [-1.538, 6.215, 2.83], [-3.076, -1.776, 2.83], [-4.614, 0.888, 2.83], [-6.152, 3.552, 2.83], [-1.54, 0.888, 4.731], [-3.075, 3.551, 4.731], [-6.158, -1.773, 4.727], [-1.535, 6.216, 4.732], [-3.077, -1.776, 4.726], [-4.61, 0.893, 4.725], [-6.148, 3.557, 4.731], [-6.155, -3.549, 5.344], [-1.543, 4.442, 5.359], [-4.616, -0.886, 5.328], [-6.146, 1.781, 5.345], [-1.537, -0.892, 5.348], [-3.074, 1.779, 5.358], [-4.609, 4.44, 5.356], [-4.611, -0.886, 7.207], [-1.538, -0.888, 7.241], [-6.157, -3.548, 7.236], [-6.146, 1.78, 7.237], [-1.545, 4.445, 7.266], [-3.068, 1.787, 7.264], [-4.608, 4.434, 7.262], [-4.616, -2.653, 7.835], [-6.138, 0.0, 7.84], [-3.083, -0.002, 7.844], [-7.687, 2.665, 7.851], [-3.086, 5.34, 7.898], [-1.524, 2.67, 7.901], [-4.616, 2.654, 7.897], [-4.614, -2.644, 9.708], [-6.133, -0.002, 9.717], [-3.097, -0.005, 9.722], [-7.685, 2.662, 9.739], [-3.112, 5.358, 9.843], [-1.506, 2.679, 9.846], [-4.621, 2.629, 9.842], [-4.681, 4.422, 10.402], [-1.523, 4.509, 10.384], [-3.043, 1.732, 10.413], [-6.205, 1.733, 10.424], [-6.071, -3.584, 10.402], [-1.549, -0.799, 10.413], [-4.618, -0.892, 10.462], [-4.611, -3.22, 12.409], [-6.61, 0.295, 12.39], [-2.537, 0.286, 12.433], [-4.56, 2.467, 12.635], [-1.345, 2.798, 12.485], [-3.291, 5.398, 12.523], [-7.639, 2.634, 13.236], [-4.611, -0.846, 13.754], [-2.093, -1.057, 14.675], [-6.009, -3.0, 14.645], [-5.613, 1.39, 14.937], [-2.533, 1.56, 15.171], [-3.474, -3.553, 15.384], [-7.689, -0.47, 15.01], [-5.884, -5.238, 16.068], [-2.848, 3.764, 17.069], [-4.456, -0.673, 16.353], [-4.715, 1.971, 17.339], [-6.296, -2.625, 17.218], [-1.857, -1.236, 17.238], [-2.166, 1.383, 18.637], [-3.537, -3.232, 18.44], [-6.794, 0.338, 17.31], [-5.592, -5.318, 19.209], [-2.079, 4.568, 19.338], [-4.69, -0.585, 19.164]]}, "structure_relaxed_in_r2scan": {"lattice_angstrom": [[-1.538, 7.991, 0.0], [-6.152, -5.327, 0.0], [-2.106, -2.301, 33.878]], "species": ["Cu", "Cu", "Cu", "Sc", "Sc", "Cu", "Sc", "Sc", "Sc", "C", "C", "C", "C", "C", "C", "C", "Si", "Si", "Si", "Si", "Si", "Si", "Si", "C", "C", "C", "C", "C", "C", "C", "Si", "Si", "Si", "Si", "Si", "Si", "Si", "C", "C", "C", "C", "C", "C", "C", "Si", "Si", "Si", "Si", "Si", "Si", "Si", "C", "C", "C", "C", "C", "C", "C", "Si", "Si", "Si", "Si", "Si", "Si", "Si", "C", "C", "C", "C", "C", "C", "C", "Si", "Si", "Si", "Si", "Si", "Si", "Si", "C", "C", "C", "C", "C", "C", "C", "Si", "Si", "Si", "Si", "Si", "Si", "Si", "C", "C", "C", "C", "C", "C", "C", "Si", "Si", "Si", "Si", "Si", "Si", "Si", "C", "C", "C", "C", "C", "C", "C", "Si", "Si", "Si", "Si", "Si", "Si", "Si", "C", "C", "C", "C", "C", "C", "C", "Si", "Si", "Si", "Si", "Si", "Si", "Si", "Cu", "Cu", "Cu", "Sc", "Sc", "Sc", "Sc", "Sc", "Cu", "Cu", "Cu", "Sc", "Sc", "Sc", "Cu", "Cu", "Cu", "Sc", "Sc", "Sc", "Cu", "Cu", "Cu", "Sc", "Sc", "Sc"], "cartesian_positions_angstrom": [[-6.201, -4.092, -14.045], [-1.928, 4.965, -14.152], [-3.891, -0.55, -14.026], [-2.882, 7.176, -12.572], [-6.3, -1.702, -12.507], [-3.674, -2.068, -12.126], [-3.138, 3.778, -12.065], [-4.507, 0.784, -11.849], [-6.266, 3.482, -11.916], [-1.559, 2.75, -10.465], [-1.568, 7.966, -10.432], [-4.612, 2.653, -10.443], [-3.079, 5.352, -10.422], [-6.082, -0.043, -10.413], [-3.054, -0.024, -10.392], [-4.649, -2.709, -10.394], [-1.504, 4.486, -9.783], [-6.242, -3.541, -9.803], [-3.017, 1.794, -9.781], [-6.196, 1.724, -9.765], [-1.537, -0.897, -9.748], [-4.614, 4.458, -9.749], [-4.6, -0.948, -9.726], [-6.166, -3.551, -7.894], [-3.069, 1.781, -7.886], [-1.531, 4.452, -7.874], [-6.148, 1.771, -7.88], [-1.534, -0.891, -7.858], [-4.612, 4.434, -7.868], [-4.602, -0.901, -7.848], [-6.16, 3.552, -7.259], [-3.065, 3.555, -7.248], [-4.606, 0.886, -7.251], [-6.155, -1.777, -7.244], [-1.538, 0.885, -7.242], [-1.537, 6.215, -7.234], [-3.066, -1.779, -7.227], [-1.539, 0.888, -5.348], [-3.074, 3.552, -5.351], [-6.152, -1.778, -5.348], [-1.534, 6.216, -5.343], [-3.072, -1.78, -5.339], [-4.611, 0.889, -5.353], [-6.154, 3.552, -5.357], [-6.152, -3.552, -4.725], [-1.537, 4.439, -4.724], [-4.613, -0.889, -4.726], [-6.149, 1.777, -4.726], [-1.536, -0.888, -4.722], [-3.075, 1.776, -4.725], [-4.613, 4.436, -4.725], [-6.152, -3.552, -2.836], [-1.538, 4.44, -2.836], [-4.614, -0.888, -2.836], [-6.152, 1.776, -2.836], [-1.538, -0.888, -2.836], [-3.076, 1.776, -2.836], [-4.614, 4.44, -2.836], [-4.614, -2.664, -2.205], [-6.152, 0.0, -2.205], [-3.076, 0.0, -2.205], [-4.614, 2.664, -2.205], [0.0, 0.0, -2.205], [-1.538, 2.664, -2.205], [-3.076, 5.327, -2.205], [-4.614, -2.664, -0.312], [-6.152, 0.0, -0.312], [-3.076, 0.0, -0.312], [-4.614, 2.664, -0.312], [0.0, 0.0, -0.312], [-1.538, 2.664, -0.312], [-3.076, 5.327, -0.312], [-6.152, -3.552, 0.312], [-1.538, 4.44, 0.312], [-4.614, -0.888, 0.312], [-6.152, 1.776, 0.312], [-1.538, -0.888, 0.312], [-3.076, 1.776, 0.312], [-4.614, 4.44, 0.312], [-6.152, -3.552, 2.199], [-1.538, 4.44, 2.199], [-4.614, -0.888, 2.199], [-6.152, 1.776, 2.199], [-1.538, -0.888, 2.199], [-3.076, 1.776, 2.199], [-4.614, 4.44, 2.199], [-1.538, 0.888, 2.83], [-3.076, 3.552, 2.83], [-6.152, -1.776, 2.83], [-1.538, 6.215, 2.83], [-3.076, -1.776, 2.83], [-4.614, 0.888, 2.83], [-6.152, 3.552, 2.83], [-1.538, 0.887, 4.724], [-3.074, 3.553, 4.726], [-6.156, -1.771, 4.722], [-1.535, 6.215, 4.725], [-3.074, -1.781, 4.721], [-4.606, 0.892, 4.721], [-6.151, 3.555, 4.725], [-6.154, -3.546, 5.346], [-1.542, 4.442, 5.362], [-4.612, -0.887, 5.335], [-6.145, 1.777, 5.343], [-1.538, -0.892, 5.346], [-3.07, 1.782, 5.358], [-4.61, 4.436, 5.358], [-4.611, -0.885, 7.206], [-1.539, -0.89, 7.23], [-6.153, -3.544, 7.229], [-6.143, 1.776, 7.224], [-1.546, 4.445, 7.266], [-3.065, 1.787, 7.258], [-4.608, 4.432, 7.258], [-4.612, -2.652, 7.848], [-6.137, 0.0, 7.854], [-3.081, -0.0, 7.85], [-7.683, 2.665, 7.838], [-3.088, 5.342, 7.905], [-1.52, 2.67, 7.906], [-4.616, 2.647, 7.894], [-4.602, -2.646, 9.718], [-6.128, -0.008, 9.727], [-3.089, 0.006, 9.717], [-7.677, 2.664, 9.701], [-3.11, 5.364, 9.842], [-1.496, 2.681, 9.845], [-4.625, 2.62, 9.82], [-4.673, 4.397, 10.404], [-1.525, 4.514, 10.4], [-3.04, 1.749, 10.419], [-6.219, 1.737, 10.437], [-6.064, -3.6, 10.408], [-1.531, -0.778, 10.412], [-4.598, -0.888, 10.501], [-4.622, -3.272, 12.426], [-6.644, 0.321, 12.427], [-2.545, 0.274, 12.426], [-4.547, 2.461, 12.64], [-1.365, 2.793, 12.478], [-3.294, 5.423, 12.46], [-7.679, 2.622, 13.268], [-4.608, -0.873, 13.737], [-2.09, -1.107, 14.655], [-6.045, -3.031, 14.618], [-5.663, 1.371, 14.862], [-2.513, 1.466, 15.314], [-3.445, -3.533, 15.303], [-7.725, -0.546, 15.034], [-5.935, -5.281, 16.058], [-2.863, 3.716, 17.07], [-4.413, -0.615, 16.33], [-4.878, 2.059, 17.272], [-6.217, -2.633, 17.19], [-1.853, -1.35, 17.234], [-2.249, 1.318, 18.447], [-3.602, -3.219, 18.456], [-6.797, 0.309, 17.318], [-5.69, -5.405, 19.203], [-1.981, 4.517, 19.314], [-4.694, -0.481, 19.12]]}}], "notes_on_the_results": {"notes": ["the search could add or remove atoms at the chemical potentials given, as if from a reservoir, and the interface energy includes what that gained; had the two crystals been their only source, with pure elements left over, the same cells would give 1.12 J/m², or less if those elements reacted in turn"]}, "run_times": ["structure search with the learned potential PET-MAD, 3 runs (161 to 199 atoms): 782 to 1,053 s each on 16 vCPUs (AMD EPYC).", "r²SCAN relaxation in our DFT code, 2 runs (161 to 172 atoms): 184 to 303 s each on 16 vCPUs (AMD EPYC).", "r²SCAN single point in our DFT code (172 atoms): 1,092 s on 16 vCPUs (AMD EPYC).", "r²SCAN single point in our DFT code (161 atoms): 126 s on 16 vCPUs (AMD EPYC)."]}